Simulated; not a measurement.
{"formula": "SrAgInF6", "space_group": "P4_2nm", "property": "lattice thermal conductivity", "of": {"temperature_K": 300}, "method": {"name": "harmonic phonons by finite displacements in r²SCAN", "program": "Our DFT code for the forces and phonopy 4.13 for the interpolation, with our own scripts for the force constants and sums", "known_error": "In our tests of r²SCAN, 11 of 136 crystals with a measured structure had an imaginary mode, and in 7 crystals whose lowest mode was at 20i to 73i cm⁻¹, VASP's lay within 9 cm⁻¹ of it."}, "notes": ["The remaining notes are on the crystal's structure and ground state.", "r²SCAN puts Cu's and Ag's filled d levels too high, so such a compound's gap is typically 1 to 2 eV too narrow, and can close."], "caution": "Some of these results are doubtful; see the notes after them.", "structure": {"cell": {"a": 5.316, "c": 10.843}, "sites": [["Ag", "2a", 0, 0, 0], ["Sr", "2a", 0, 0, 0.3296], ["In", "2a", 0, 0, 0.6644], ["F", "4c", 0.1816, 0.1816, 0.518], ["F", "4c", 0.1846, 0.1846, 0.8078], ["F", "4c", 0.2235, 0.2235, 0.1696]], "relaxed_in": "r²SCAN", "starting_structure": "a calculated one from the Alexandria database"}, "values": {"conductivity_W_per_m_K": null}, "ground_state": {"method": "r²SCAN", "program": "our DFT code", "energy_above_hull_meV_per_atom": 66, "magnetic_order": "none"}, "notes_on_the_results": {"notes": ["No conductivity was calculated, since the Boltzmann equation needs every phonon to be real.", "There are imaginary modes at 3 of the 6 wavevectors that were calculated. The lowest calculated mode is 17i cm⁻¹ at M. It has 34% of its kinetic energy on F, 34% on Ag and 31% on Sr, and moves the atoms mostly perpendicular to c. So the crystal would probably distort at 0 K, unless zero-point motion prevents it. Heat can make such a structure stable, which harmonic phonons can't show."]}, "run_times": {"this_property": ["Our DFT code, r²SCAN single point (18 atoms, 64 k-points): 19 s on 4 vCPUs (AMD EPYC).", "Our DFT code, r²SCAN single point, 74 runs: from 7 s (18 atoms, 64 k-points) to 38 s (36 atoms, 32 k-points) on 16 vCPUs, summing to 24 min.", "Our DFT code, r²SCAN DFPT permittivity and Born charges with their ground state (18 atoms, 75 k-points, further k-points of its own for the field's response): 27 s on 16 vCPUs (AMD EPYC).", "phonopy, phonon spectrum and thermal properties from given force constants (18 atoms): 3 s on 4 vCPUs (AMD EPYC).", "phonopy, phonon density of states from given force constants (18 atoms): 3 s on 4 vCPUs (AMD EPYC).", "Together these used 6.6 vCPU-hours."]}}